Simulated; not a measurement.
{"formula": "Zn2MoO4(Se0.2Te0.8O3)", "space_group": "P2_1", "property": "random alloy", "of": {"alloy": "Zn2MoO4(Se1-xTexO3)", "x": 0.8}, "method": {"name": "r²SCAN on a special quasirandom cell of 110 atoms, at 0 K and without the entropy of mixing; the gap is HSE06's without spin–orbit coupling, self-consistent on one k-point, plus what a dense mesh adds in the end members, and with degenerate band edges averaged", "program": "The DFT code, and icet 4.0 for the arrangement"}, "notes": ["In our tests two codes' mixing energies differed by up to 1.3 meV per atom, which here would be 0.09 eV in the interaction parameter.", "The cell holds only 2 Se atoms, so it is a rough stand-in for a random alloy, above all for the bowing.", "The distances are means over each shared site's 3 nearest atoms.", "Coordinates of k are in the reciprocal axes of the conventional cell."], "values": {"band_gap_eV": 4.89, "band_gap_with_spin_orbit_eV": 4.89, "gap_type": "direct", "valence_top_at": "near k = (0.01, 0.17, −0.05)", "conduction_bottom_at": "near k = (0.01, 0.17, −0.05)", "gaps_to_the_conduction_edge_at_other_points_eV": {"zone-boundary point k = (0, 0.5, 0.5)": 4.96}, "bowing_at_this_x_eV": 0.39, "end_members_gaps_in_this_structure_eV": {"Zn2MoO4(SeO3)": 5.35, "Zn2MoO4(TeO3)": 4.86}, "mixing_energy_meV_per_atom": -0.4, "interaction_parameter_eV_per_shared_site": -0.026, "formation_energy_eV_per_atom": -1.68, "density_g_per_cm3": 4.89, "volume_Å3_per_atom": 14.11, "volume_above_vegards_law_percent": -0.1, "mean_nearest_neighbour_distances_Å": {"Se–O": 1.72, "Te–O": 1.89}}, "structure": {"cell": {"a": 5.159, "b": 8.393, "c": 7.265, "beta": 99.38}, "sites": [["Zn", "2a", 0.0252, 0, 0.2638], ["Zn", "2a", 0.4467, 0.1765, 0.9855], ["Mo", "2a", 0.4239, 0.6693, 0.4834], [{"Se": 0.2, "Te": 0.8}, "2a", 0.0189, 0.8872, 0.863], ["O", "2a", 0.1841, 0.3457, 0.9536], ["O", "2a", 0.2052, 0.6979, 0.8709], ["O", "2a", 0.2223, 0.5191, 0.5527], ["O", "2a", 0.2463, 0.8484, 0.4481], ["O", "2a", 0.254, 0.987, 0.0489], ["O", "2a", 0.2877, 0.193, 0.3444], ["O", "2a", 0.4934, 0.1097, 0.7334]], "relaxed_in": "r²SCAN", "starting_structure": "one between the relaxed Zn2MoO4(SeO3) and Zn2MoO4(TeO3), both begun in the structure of Zn2MoO4(SeO3), which is a measured one from the Crystallography Open Database"}, "ground_state": {"method": "r²SCAN", "program": "dft", "energy_above_hull_meV_per_atom": 0}, "notes_on_the_results": {"notes": ["The structure is the supercell's average, in Zn2MoO4(SeO3)'s symmetry, and the atoms lie up to 0.19 Å from its sites. A learned potential took the relaxation's first steps, and DFT finished it.", "The formation energy is relative to hcp Zn, bcc Mo, trigonal Se, trigonal Te and O₂ molecules.", "The ZnMoO₄ on the hull lies 2 meV per atom below a measured form, which is in space group P-1 (COD 1528282)."], "on_the_method": {"known_error": "In our tests on 35 oxides of early transition metals to which it gave over 4 eV, HSE06's gap was always wider than the measured one, mostly an edge of absorption, by 1.0 eV on average."}}, "run_times": {"this_property": ["The learned potential PET-MAD, first guess at the structure, which DFT may not use, 2 runs (22 atoms): 18 to 19 s each on 4 vCPUs (AMD EPYC).", "r²SCAN single point (22 atoms, 36 k-points, spin-polarised): 33 s on 4 vCPUs (AMD EPYC).", "r²SCAN single point (22 atoms, 126 k-points): 12 s on 16 vCPUs (AMD EPYC).", "r²SCAN relaxation (22 atoms, 36 k-points, 6 steps): 14 s on 16 vCPUs (AMD EPYC).", "r²SCAN single point with band energies (22 atoms, 36 k-points, bands at 94 k-points): 38 s on 16 vCPUs (Intel Xeon).", "r²SCAN single point with band energies, 2 runs (22 atoms, 36 k-points): 16 s (bands at 8 k-points) and 17 s (bands at 12 k-points) on 4 vCPUs (AMD EPYC).", "r²SCAN single point, 4 runs (22 atoms): from 21 s (40 k-points) to 40 s (36 k-points, spin-polarised) on 4 vCPUs (AMD EPYC), summing to 2.0 min.", "r²SCAN single point (22 atoms, 120 k-points): 15 s on 16 vCPUs (AMD EPYC).", "r²SCAN relaxation, 3 runs: from 12 s (22 atoms, 20 k-points, 7 steps) to 81 s (110 atoms, 2×2×2 k-mesh, 5 steps) on 16 vCPUs (AMD EPYC), summing to 1.9 min.", "r²SCAN single point with band energies, 2 runs: 23 s (110 atoms, 1 k-point, bands at 3 k-points) and 28 s (22 atoms, 36 k-points, bands at 95 k-points) on 16 vCPUs (AMD EPYC).", "r²SCAN single point with band energies, 3 runs (22 atoms): from 9 s (5 k-points, bands at 2 k-points) to 17 s (36 k-points, bands at 14 k-points) on 4 vCPUs (AMD EPYC), summing to 36 s.", "The learned potential PET-MAD, relaxations of the shaken end members, with the choice of their supercell (110 atoms): 1.8 min on 4 vCPUs (AMD EPYC).", "HSE06 single point with band energies, 4 runs (22 atoms, bands at 2 k-points): from 23 s (5 k-points) to 43 s (20 k-points) on 16 vCPUs (AMD EPYC), summing to 2.0 min.", "icet and the learned potential PET-MAD, search for a special quasirandom structure, and its relaxation to start DFT from (110 atoms): 86 s on 4 vCPUs (AMD EPYC).", "r²SCAN+SOC single point with band energies, 2 runs (22 atoms, 5 k-points, bands at 2 k-points): 27 to 30 s each on 4 vCPUs (AMD EPYC).", "HSE06 single point with unfolded bands (110 atoms, 1 k-point, bands at 2 k-points): 28 min on 16 vCPUs (AMD EPYC).", "Together these used 9.8 vCPU-hours.", "Its runs, timed or not, include those on its pure end members."]}}